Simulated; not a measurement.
{"formula": "AgInGaSn", "space_group": "Pmm2", "property": "electric field gradients and quadrupole couplings", "method": {"name": "r²SCAN", "program": "dft", "known_error": "In our tests on 74 crystals, 83 quadrupole couplings of various elements lay typically 10% from the measured ones, and within 25% four times in five, though small ones can be far off."}, "notes": ["The gradients are for atoms at rest. Vzz is the tensor's principal value of largest size. A coupling is the size of eQVzz/h, for the isotope's tabulated quadrupole moment Q (Stone, IAEA, INDC(NDS)-0833, 2021).", "Spin–orbit coupling is left out, which can move the gradients at and beside In and Sn. In our tests it moved some heavy elements' by next to nothing, and Bi's in Bi₂Se₃ by over half.", "The remaining notes are on the crystal's structure and ground state.", "r²SCAN puts grey tin, the reference for Sn, about 0.1 eV per atom too far below white tin, the metal (against the real difference in Mehl et al., arXiv:2010.07168). So a metal's formation energy can be about 0.1 eV too high for each Sn atom, as our fit to measured intermetallics also finds, with a wide scatter. That changes its energy above the hull only where elemental Sn is a competing phase."], "caution": "Some of these results are doubtful; see the notes after them.", "values": {"sites": {"Ag": {"Vzz_1e21_V_per_m2": -1.99, "asymmetry": 0.72}, "In": {"Vzz_1e21_V_per_m2": -3.33, "asymmetry": 0.55, "isotope": "115In", "quadrupole_coupling_size_MHz": 62.1, "highest_NQR_line_MHz": 10.1}, "Ga": {"Vzz_1e21_V_per_m2": -1.87, "asymmetry": 0.04, "Vzz_axis": "along c", "isotope": "69Ga", "quadrupole_coupling_size_MHz": 7.74, "highest_NQR_line_MHz": 3.87}, "Sn": {"Vzz_1e21_V_per_m2": 7.88, "asymmetry": 0.44}}}, "structure": {"cell": {"a": 3.035, "b": 3.306, "c": 8.766}, "sites": [["Ag", "1a", 0, 0, 0], ["In", "1d", 0.5, 0.5, 0.2306], ["Ga", "1d", 0.5, 0.5, 0.8115], ["Sn", "1c", 0.5, 0, 0.5378]], "relaxed_in": "r²SCAN", "starting_structure": "a calculated one from the Alexandria database"}, "ground_state": {"method": "r²SCAN", "program": "dft", "energy_above_hull_meV_per_atom": 95, "magnetic_order": "none"}, "notes_on_the_results": {"notes": ["By Löwdin's projections, Ga's p orbital along the axis of Vzz holds 0.73 electrons, and the two across it 0.69 each on average. These counts move charge from anions to cations, so they compare only between sites with like neighbours, and to about 0.03 electron. In our tests an imbalance of under 0.2 electron followed the gradient poorly.", "At Ag, In and Sn, a coarser mesh of k-points may change the gradient by up to a quarter, or by 0.04 × 10²¹ V/m² where it is small.", "The remaining notes are on the crystal's structure and ground state.", "The crystal's relaxation began in space group P1 with 4 atoms in the primitive cell, and ended within 0.03 Å of the higher symmetry of space group Pmm2."]}, "run_times": {"this_property": ["r²SCAN single point with electric field gradients, 2 runs (4 atoms): 57 s (4,368 k-points) and 2.1 min (11,232 k-points) on 16 vCPUs (AMD EPYC).", "r²SCAN single point (4 atoms, 2,288 k-points): 39 s on 16 vCPUs (AMD EPYC).", "Together these used 60 vCPU-minutes."]}}